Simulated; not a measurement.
{"formula": "LiGdF4", "space_group": "I4_1/a", "property": "the elastic constants, and the bulk, shear and Young's moduli, in a hybrid", "method": {"name": "small strains in a hybrid, starting from the crystal as relaxed in B3LYP", "program": "dft", "run_in": "B3LYP", "as_run": ["The DFT code strained the relaxed crystal in B3LYP. Its stresses aren't corrected for its coarse k-mesh, since r²SCAN may not hold this insulator's state."], "in_general": "The crystal is strained slightly along each independent direction, in the hybrid that relaxed it and its own magnetic order. Each cell's atoms are relaxed on a coarse k-mesh, and r²SCAN's change of stress on a fine one corrects for that, except in a magnetic or correlated insulator, or where a strain nearly closes r²SCAN's gap. The moduli are Hill's means at 0 K. The DFT code relaxes the crystal and each strained cell's atoms, and gives the stresses. Our own scripts combine them and fit the constants."}, "caution": "Some of these results are doubtful; see the notes after them.", "values": {"bulk_modulus_in_GPa": 79, "shear_modulus_in_GPa": 33, "Young's_modulus_in_GPa": 88}, "structure": {"origin_choice": 2, "cell": {"a": 5.257, "c": 11.069}, "sites": [["Li", "4a", 0, 0.25, 0.125], ["Gd", "4b", 0, 0.25, 0.625], ["F", "16f", 0.1596, 0.0295, 0.7955]], "relaxed_in": "B3LYP", "starting_structure": "a calculated one, made by putting other elements into a structure from the Materials Project or the Crystallography Open Database and relaxing it with the learned potential PET-OMat"}, "notes_on_the_results": {"notes": ["The DFT code strained the relaxed crystal in B3LYP. Its stresses aren't corrected for its coarse k-mesh, since r²SCAN may not hold this insulator's state.", "Elastic constants in GPa (atoms relaxed under strains of about 1%, x along a and y in the plane of a and b): C₁₁ = 114, C₁₂ = 51.8, C₁₃ = 59.3, C₃₃ = 151, C₄₄ = 38.3, C₆₆ = 28.5, C₁₆ = 10.8.", "A polycrystal, by Hill's mean: bulk modulus 78.9 GPa, shear modulus 33.4 GPa, Young's modulus 87.8 GPa, Poisson's ratio 0.31."]}, "run_times": {"this_calculation": ["B3LYP relaxation in a fixed cell for the elastic constants, 5 runs (12 atoms, 3×3×3 k-mesh, spin-polarised): from 18 s (2 steps) to 39 s (5 steps) on 16 vCPUs (AMD EPYC), summing to 2.2 min."]}}